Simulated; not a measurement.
{"material": "amorphous Bi₆₂Ti₃₁Zn₇ oxide", "family": "optical oxide films and glasses", "design": {"base": "Bi", "second": "Zn", "second_percent": 7, "third": "Ti", "third_percent": 31, "fourth": null, "fourth_percent": 0}, "nominal_atomic_percent": {"Bi": 23.66, "O": 61.83, "Ti": 11.83, "Zn": 2.67}, "method": "One cell of this glass, which learned potentials quenched from the melt and DFT then relaxed. One cell's values scatter about the glass's. Springs kept the hot anions from pairing. So fast a quench leaves more disorder than a real glass has, and the composition may really crystallise or unmix. VASP then calculated the cells in r²SCAN+rVV10 at one k-point, without spin. A cell counts as relaxed if no force is over 0.15 eV/Å. A learned potential proposes how the ions follow a strain or a field, and directions in which it slides are pinned. That can leave one cell's modulus a fifth too high. The moduli are Voigt's averages, an upper bound. Neighbours are counted within 1.32 times the cation's usual distance to its three nearest anions, and their means are over the cations. The mean bond length averages each kind of bond's median. The formation energy is from the elements' crystals and molecules, whose runs had their own cutoff and k-meshes, with no correction. The electrons' responses are plain r²SCAN's. The spectrum is of independent electrons on a finer mesh, with the empty bands raised by HSE06's shift. Tauc's line is fitted where α is 30,000 to 200,000 per cm, and no gap is given where it ends well below the cells' lowest transitions. The index is at 633 nm, from ε∞ in a finite field, with that spectrum's dispersion.", "check_against_measurements": {"summary": "Against measurements on dense films and bulk glasses of oxides and oxynitrides, this method's mean error, and its root-mean-square error in a change, were: density 1% low and 5% (45 cases); Young's modulus 18% low and 21% (29 cases); index 1% high and 3% (34 cases); dielectric constant κ 3% low and 37% (76 cases); Tauc gap 13% low and 23% (31 cases, and 1 with no value). Over amorphous materials of all sorts, they were 1% high and 2% for 50 bond lengths, and 1% high and 13% for 53 coordination numbers. No formation energy or thermal conductivity was compared.", "properties": {"density": {"bar": "met", "least_change_taken_as_resolved": "12%"}, "Young's modulus": {"bar": "missed, with an error in a change of 21% (23% among films), against a bar of 11% and 64% for predicting no change", "least_change_taken_as_resolved": "26%"}, "refractive index": {"bar": "missed, with an error in a change of 4.1% among films, against a bar of 3.5% and 19% for predicting no change", "least_change_taken_as_resolved": "7%"}, "dielectric constant κ": {"bar": "missed, with an error in a change of 37% (45% among films), against a bar of 15% and 90% for predicting no change", "least_change_taken_as_resolved": "57%"}, "Tauc gap": {"bar": "missed, with an error in a change of 23%, against a bar of 9% and 39% for predicting no change", "least_change_taken_as_resolved": "26%"}, "mean bond length": {"bar": "missed, with an error in a change of 2.7% among films, against a bar of 2% and 22% for predicting no change", "least_change_taken_as_resolved": "4%"}, "mean coordination number": {"bar": "missed, with an error in a change of 13% (15% among films), against a bar of 10% and 69% for predicting no change", "least_change_taken_as_resolved": "17%"}}}, "doubts": [], "atoms_in_the_cell": {"Bi": 24, "O": 62, "Ti": 12, "Zn": 2}, "density_g_per_cm3": 7.238, "youngs_modulus_gpa": 54.022, "mean_coordination": 5.421, "mean_bond_length_angstrom": 2.19, "formation_energy_ev_per_atom": -2.04, "bulk_modulus_gpa": 43.811, "shear_modulus_gpa": 20.866, "electronic_dielectric_constant": 5.46, "hse06_gap_between_levels_at_gamma_ev": 3.688, "failures": [], "structure_from_the_learned_potential": {"cubic_cell_side_angstrom": 11.643, "positions_angstrom": {"Bi": [[2.669, 6.185, 2.881], [5.367, 9.337, 6.251], [4.884, 3.168, 8.933], [8.667, 5.677, 0.43], [0.114, 1.478, 3.663], [7.263, 8.707, 9.778], [1.477, 3.9, 5.9], [7.567, 2.868, 2.674], [2.326, 7.181, 9.277], [10.031, 2.48, 6.62], [0.239, 1.508, 0.151], [11.293, 9.782, 9.923], [10.344, 8.883, 2.814], [2.924, 3.486, 0.416], [7.876, 5.197, 7.47], [3.086, 11.14, 9.632], [3.796, 1.595, 3.401], [4.616, 6.902, 0.029], [1.9, 10.317, 1.25], [8.977, 9.964, 6.887], [11.004, 7.013, 5.916], [10.91, 4.664, 9.456], [5.695, 10.883, 0.481], [6.667, 1.506, 5.993]], "O": [[3.215, 10.104, 2.946], [1.422, 7.775, 2.245], [6.871, 10.754, 5.079], [0.404, 2.893, 7.523], [8.161, 9.608, 0.097], [11.353, 0.554, 5.772], [11.558, 5.8, 4.277], [6.214, 9.785, 2.366], [0.365, 3.293, 2.338], [1.612, 0.815, 1.766], [3.456, 5.451, 5.311], [3.37, 8.034, 4.441], [8.86, 10.609, 2.52], [3.988, 3.347, 2.301], [9.872, 2.95, 10.558], [8.506, 1.447, 1.23], [4.351, 4.239, 10.739], [2.14, 10.574, 5.576], [9.1, 5.701, 9.968], [6.976, 2.317, 9.804], [0.451, 10.108, 3.323], [6.945, 6.875, 0.242], [6.321, 5.248, 4.117], [10.679, 11.195, 0.433], [8.241, 1.277, 4.124], [8.209, 7.36, 2.837], [1.538, 9.103, 9.056], [5.321, 8.931, 11.44], [10.996, 3.188, 4.88], [11.28, 5.84, 1.397], [5.68, 1.105, 7.949], [6.984, 8.865, 7.439], [1.095, 2.905, 10.177], [6.039, 0.786, 2.724], [1.632, 0.467, 8.026], [1.208, 11.517, 10.621], [7.585, 3.795, 0.454], [3.437, 1.653, 9.66], [11.416, 8.476, 0.086], [2.933, 3.342, 7.648], [1.533, 6.244, 7.189], [11.193, 10.035, 7.442], [6.31, 10.672, 9.646], [1.167, 8.059, 5.392], [7.821, 3.31, 6.407], [10.002, 8.591, 4.846], [2.443, 5.5, 0.818], [9.145, 9.292, 8.929], [4.913, 2.743, 4.988], [8.428, 0.437, 10.59], [3.881, 7.872, 7.209], [3.635, 11.217, 0.158], [2.528, 7.911, 11.428], [5.633, 4.848, 6.933], [9.254, 4.228, 2.734], [8.393, 6.363, 5.754], [6.085, 8.035, 4.747], [8.242, 0.334, 7.591], [9.986, 4.597, 7.395], [0.616, 6.374, 10.267], [4.471, 7.098, 2.111], [1.953, 2.15, 4.574]], "Ti": [[8.304, 2.365, 11.127], [5.081, 4.575, 5.302], [1.931, 9.403, 4.221], [7.329, 11.343, 3.453], [0.849, 7.082, 0.457], [7.124, 0.549, 9.031], [10.99, 4.705, 2.845], [1.822, 2.262, 8.641], [7.348, 6.78, 4.316], [0.77, 11.136, 6.696], [8.943, 11.246, 0.611], [2.765, 7.088, 6.069]], "Zn": [[7.262, 8.387, 1.46], [4.758, 8.751, 3.153]]}}, "structure_relaxed_by_dft": {"cubic_cell_side_angstrom": 11.548, "positions_angstrom": {"Bi": [[2.618, 6.112, 2.878], [5.304, 9.265, 6.197], [4.871, 3.16, 8.81], [8.659, 5.62, 0.431], [0.046, 1.342, 3.557], [7.226, 8.594, 9.712], [1.369, 3.858, 5.814], [7.416, 2.863, 2.646], [2.313, 7.118, 9.205], [9.86, 2.425, 6.467], [0.252, 1.607, 0.164], [11.205, 9.766, 9.829], [10.289, 8.761, 2.76], [2.973, 3.433, 0.374], [7.782, 5.178, 7.457], [3.122, 11.056, 9.498], [3.687, 1.501, 3.355], [4.58, 6.81, 0.032], [1.881, 10.235, 1.182], [8.926, 9.875, 6.784], [10.882, 6.937, 5.941], [10.866, 4.62, 9.304], [5.686, 10.826, 0.467], [6.531, 1.455, 5.935]], "O": [[3.219, 10.001, 2.892], [1.386, 7.79, 2.339], [6.81, 10.652, 5.053], [0.322, 2.784, 7.486], [8.137, 9.524, 0.099], [11.248, 0.526, 5.685], [0.007, 5.665, 4.353], [6.213, 9.731, 2.364], [0.216, 3.186, 2.173], [1.68, 0.855, 1.807], [3.33, 5.366, 5.254], [3.351, 7.925, 4.418], [8.837, 10.535, 2.519], [3.996, 3.284, 2.294], [9.867, 2.939, 10.505], [8.447, 1.449, 1.234], [4.438, 4.242, 10.66], [2.171, 10.48, 5.477], [8.993, 5.598, 9.826], [6.958, 2.334, 9.683], [0.434, 10.096, 3.289], [6.897, 6.776, 0.244], [6.26, 5.153, 4.058], [10.649, 11.142, 0.472], [8.181, 1.287, 4.129], [8.173, 7.282, 2.808], [1.59, 9.079, 9.013], [5.311, 8.85, 11.378], [10.868, 3.149, 4.721], [11.206, 5.834, 1.527], [5.572, 1.042, 7.918], [6.939, 8.782, 7.377], [1.116, 3.005, 10.111], [6.007, 0.794, 2.697], [1.73, 0.467, 7.886], [1.228, 11.494, 10.479], [7.523, 3.76, 0.456], [3.42, 1.697, 9.62], [11.296, 8.447, 0.143], [2.868, 3.364, 7.599], [1.48, 6.201, 7.21], [11.152, 9.966, 7.398], [6.273, 10.573, 9.585], [1.146, 8.008, 5.385], [7.644, 3.265, 6.429], [9.925, 8.524, 4.827], [2.423, 5.46, 0.768], [9.122, 9.147, 8.83], [4.815, 2.711, 5.014], [8.395, 0.438, 10.494], [3.816, 7.803, 7.2], [3.624, 11.16, 0.142], [2.476, 7.893, 11.417], [5.519, 4.922, 6.88], [9.104, 4.301, 2.726], [8.337, 6.325, 5.708], [6.036, 7.945, 4.69], [8.173, 0.348, 7.516], [9.882, 4.546, 7.249], [0.553, 6.365, 10.217], [4.47, 6.968, 2.128], [1.862, 2.134, 4.477]], "Ti": [[8.269, 2.351, 11.024], [4.996, 4.539, 5.261], [1.904, 9.287, 4.124], [7.293, 11.24, 3.426], [0.831, 7.046, 0.473], [7.077, 0.548, 8.959], [10.864, 4.608, 2.894], [1.807, 2.263, 8.57], [7.285, 6.686, 4.268], [0.817, 11.048, 6.599], [8.909, 11.165, 0.63], [2.708, 7.03, 6.037]], "Zn": [[7.195, 8.303, 1.44], [4.744, 8.661, 3.109]]}}, "run_times": ["melt and quench on the learned potential PET-MAD-S 1.6 (with VASP's single points, to correct its pressure), 6 runs (100 to 102 atoms): 5,431 to 8,345 s each on 4 vCPUs (AMD EPYC).", "r²SCAN+rVV10 relaxation in VASP, 6 runs (100 to 102 atoms): 1,578 to 20,137 s each on 16 vCPUs (AMD EPYC, Intel Xeon).", "r²SCAN response to a field in VASP, 2 runs (100 to 102 atoms): 1,846 to 5,727 s each on 16 vCPUs (AMD EPYC, Intel Xeon).", "a step, with no result, 2 runs: 3,168 to 3,882 s each on 16 vCPUs (AMD EPYC).", "r²SCAN+rVV10 elastic constants in VASP, 4 runs (100 to 102 atoms): 3,069 to 8,630 s each on 16 vCPUs (AMD EPYC).", "HSE06 levels in VASP, 3 runs (100 to 102 atoms): 366 to 423 s each on 16 vCPUs (AMD EPYC).", "r²SCAN optical spectrum in VASP, 3 runs (100 to 102 atoms): 943 to 1,550 s each on 16 vCPUs (AMD EPYC).", "r²SCAN+rVV10 force constants in VASP (100 atoms): 1,470 s on 16 vCPUs (AMD EPYC).", "r²SCAN response to a field in VASP, with no result: 6,857 s on 16 vCPUs (Intel Xeon)."]}